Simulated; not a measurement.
{"formula": "Ge3Te2Se", "space_group": "P3m1", "property": "surface energy and band edges", "of": {"face": "(1 0 -1 0)", "terminations": ["half a plane of GeTe, with GeTe at 1.18 Å beneath it as cut", "half a plane of GeTe, with GeSe at 1.18 Å beneath it as cut"]}, "method": {"name": "r²SCAN+rVV10 on a slab, with HSE06 for the band edges that are marked so", "program": "dft", "known_error": "In our tests on ten faces, ionisation energies were on average 0.4 eV off in HSE06 and 0.8 in r²SCAN, and up to 1.1 and 1.7 too low (MgO), and seven faces' affinities 0.3 and 0.4 eV off on average, and up to 0.9 and 1.2; the surface energy is untested."}, "notes": ["The cut leaves half of one plane on each side, and a face that ends in a whole plane can have very different values.", "The cut breaks 12.7 Ge–Te (2.80 to 3.21 Å) and 5.8 Ge–Se (2.67 to 3.11 Å) bonds per nm², for the two new faces together.", "The slab's two sides differ, so its energy and stress are their means, and any pair of numbers is in the order of the terminations.", "The slab is bare and stoichiometric. A learned potential (PET-OMat) chose its cut and starting positions, from which r²SCAN+rVV10 relaxed it, with its middle held. A reconstruction may have been missed.", "The remaining notes are on the crystal's structure and ground state.", "Without spin–orbit coupling, a narrow gap in r²SCAN+rVV10 of a compound of Sb, Te, Hg or Tl can be too wide as well as too narrow.", "With spin–orbit coupling a gap in r²SCAN+rVV10 is usually too narrow, so it needn't be nearer the real one than the gap without."], "caution": "The crystal's structure or ground state is in some doubt; see the notes after the results.", "values": {"mean_surface_energy_J_per_m2": 0.52, "ionisation_energy_eV": [4.75, 4.71], "electron_affinity_eV": [4.19, 4.14], "ionisation_energy_hse06_eV": [4.81, 4.74], "electron_affinity_hse06_eV": [4.07, 4.01], "mean_tensile_surface_stress_averaged_over_directions_N_per_m": 0.4, "outer_atoms_move_out_from_slab_middle_A": [{"Te": -0.01, "Ge": -0.53}, {"Ge": -0.4, "Te": 0.03}]}, "structure": {"cell": {"a": 4.093, "c": 10.596}, "sites": [["Ge", "1a", 0, 0, 0], ["Ge", "1b", "1/3", "2/3", 0.309], ["Ge", "1c", "2/3", "1/3", 0.6558], ["Te", "1a", 0, 0, 0.4506], ["Te", "1b", "1/3", "2/3", 0.797], ["Se", "1c", "2/3", "1/3", 0.1179]], "relaxed_in": "r²SCAN+rVV10", "starting_structure": "a calculated one from the Open Quantum Materials Database", "slab": {"atoms": 72, "thickness_A": 21.3, "surface_cell": {"a": 8.19, "b": 10.6, "gamma": 90.0}}}, "ground_state": {"method": "r²SCAN+rVV10", "program": "dft", "energy_above_hull_meV_per_atom": 45, "magnetic_order": "none"}, "notes_on_the_results": {"notes": ["The values leave out spin–orbit coupling, which takes the crystal's gap from 0.57 to 0.42 eV, and can move both band edges.", "Another cut of this face gives 0.52 J/m², as the mean of its two sides.", "Another cut of this face gives 0.5 J/m², as the mean of its two sides.", "The remaining notes are on the crystal's structure and ground state.", "Learned potentials relaxed some other structures of this formula and put them higher, and DFT didn't calculate them, so one may still be lower."]}, "run_times": {"this_property": ["The learned potential PET-OMat, first guess at the structure, which DFT may not use (6 atoms): 9 s on 4 vCPUs (AMD EPYC).", "The learned potential PET-OMat, screening and relaxations of candidate slabs, 6 runs (at most 128 atoms): from 28 s (1 face) to 2.9 min (13 faces) on 16 vCPUs, summing to 7.4 min.", "r²SCAN+rVV10 single point, 38 runs: from 12 s (12 atoms, 196 k-points, cell with vacuum) to 7.1 min (84 atoms, 35 k-points, cell with vacuum) on 16 vCPUs, summing to 71 min.", "r²SCAN+rVV10 single point, 8 runs: from 11 s (6 atoms, 196 k-points) to 57 s (12 atoms, 140 k-points) on 4 vCPUs (AMD EPYC), summing to 3.9 min.", "r²SCAN+rVV10 relaxation in a fixed cell, 6 runs (cell with vacuum): from 44 s (24 atoms, 18 k-points, 6 steps) to 2.7 min (72 atoms, 9 k-points, 7 steps) on 16 vCPUs (AMD EPYC), summing to 10 min.", "r²SCAN+rVV10 single point with band energies, 3 runs (cell with vacuum): from 78 s (36 atoms, 21 k-points, bands at 21 k-points) to 3.5 min (72 atoms, 12 k-points, bands at 14 k-points) on 16 vCPUs (AMD EPYC), summing to 8.0 min.", "r²SCAN+rVV10 single point with band energies (6 atoms, 144 k-points, bands at 1 k-point): 10 s on 4 vCPUs (AMD EPYC).", "HSE06 single point with band energies (6 atoms, 144 k-points, bands at 7 k-points): 41 s on 16 vCPUs (AMD EPYC).", "HSE06 single point (24 atoms, 8 k-points, cell with vacuum): 12 min on 16 vCPUs (AMD EPYC).", "HSE06 single point, 2 runs (48 atoms, 4 k-points, cell with vacuum): 2.1 to 2.2 min each on 16 vCPUs (AMD EPYC).", "Together these used 31 vCPU-hours.", "These runs were for 12 cuts of its faces together."]}}